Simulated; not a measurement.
{"formula": "BiIn2RuO8", "space_group": "Cmmm", "property": "a calculation that gave no result", "of": {"calculation": "the phonons' Boltzmann equation", "settings": {"functional": "r2SCAN", "temperature": 300, "grain": 100}}, "method": {"name": "the phonons' Boltzmann equation, for the crystal as relaxed in r²SCAN", "program": "dft"}, "notes": ["The remaining notes are on the crystal's structure and ground state.", "The magnetic orders were compared without spin–orbit coupling, which is strong on Ru, and can change which is lowest.", "r²SCAN can choose the wrong magnetic order, or give one to a crystal that really has none."], "caution": "The crystal's structure or ground state is in some doubt; see the notes after the results.", "structure": {"cell": {"a": 6.729, "b": 6.881, "c": 6.532}, "sites": [["Bi", "2a", 0, 0, 0], ["In", "4l", 0, 0.5, 0.2555], ["Ru", "2d", 0, 0, 0.5], ["O", "4g", 0.3076, 0, 0], ["O", "4h", 0.2799, 0, 0.5], ["O", "8n", 0, 0.1855, 0.2711]], "relaxed_in": "r²SCAN", "starting_structure": "a calculated one from the Alexandria database"}, "ground_state": {"method": "r²SCAN", "program": "dft", "energy_above_hull_meV_per_atom": 42, "magnetic_order": "antiferromagnetic"}, "notes_on_the_results": {"notes": ["The conductivity isn't settled, since in 1 of the first 2 pairs of displaced supercells the electrons settled with other magnetic moments than the crystal's at rest.", "The remaining notes are on the crystal's structure and ground state.", "Without a U, the gap in r²SCAN of a compound with moments on an open d shell can be several times too narrow."]}, "run_times": {"this_calculation": ["Drawing of randomly displaced supercells: 3 s on 4 vCPUs (AMD EPYC).", "r²SCAN single point, 4 runs (spin-polarised): from 3.3 min (72 atoms, 3×3×3 k-mesh) to 7.1 min (120 atoms, 12 k-points) on 16 vCPUs (Intel Xeon), summing to 19 min.", "Together these used 5.2 vCPU-hours."]}}